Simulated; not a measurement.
{"formula": "LiTcO4·3H2O", "space_group": "P6_3mc", "property": "infrared spectrum", "method": {"name": "r²SCAN+rVV10, from the harmonic vibrations at Γ and the Born charges, with the response to a field in r²SCAN", "program": "dft", "known_error": "In our tests of r²SCAN on 200 measured infrared and Raman lines of 41 crystals, half of the frequencies were within 1.6% and nine in ten within 7%, soft ones worst, but no intensity was compared with a measurement."}, "notes": ["By symmetry, the optical modes are 15E2, seen in Raman spectra alone; 9A1 + 14E1, seen in both Raman and infrared spectra; and 5A2 + 10B1 + 5B2, seen in neither.", "Only a few kinds of bond are examined in naming a mode's motion, so it may also stretch others.", "The lines are at their harmonic, transverse frequencies. Stability away from Γ wasn't calculated. Intensities are areas, averaged over directions and for a mole of the formula as it's written. A relative one has the largest as 100, and is null where symmetry forbids the line. Brackets give the direction of the field that is absorbed. Only the main shares of the kinetic energy are given.", "Harmonic stretches of bonds to H lie several per cent above the real ones.", "The remaining notes are on the crystal's structure and ground state.", "The gap in r²SCAN+rVV10 is typically 20 to 30% too narrow, by our tests."], "structure": {"cell": {"a": 7.782, "c": 5.3}, "sites": [["Li", "2a", 0, 0, 0], ["Tc", "2b", "1/3", "2/3", 0.2021], ["O", "2b", "1/3", "2/3", 0.8808], ["O", "6c", 0.1216, 0.8784, 0.7498], ["O", "6c", 0.454, 0.546, 0.3062], ["H", "12d", 0.0667, 0.3314, 0.7543]], "relaxed_in": "r²SCAN+rVV10", "starting_structure": "a calculated one from the Materials Project"}, "values": {"infrared_active_lines": 23, "strongest_line_cm-1": 3614, "its_intensity_km_per_mol": 4799, "total_intensity_km_per_mol": 10616, "highest_polar_longitudinal_frequency_cm-1": 3659, "lines": [{"frequency_cm-1": 57, "symmetry": "A1 (∥ c)", "relative_intensity": 0, "raman_active": true, "kinetic_energy": "O 71%, Tc 16%", "motion": "shifts H₂O groups"}, {"frequency_cm-1": 58, "symmetry": "A2", "relative_intensity": null, "raman_active": false, "kinetic_energy": "O 98%"}, {"frequency_cm-1": 75, "symmetry": "E2", "relative_intensity": null, "raman_active": true, "kinetic_energy": "O 74%, Tc 25%"}, {"frequency_cm-1": 94, "symmetry": "B1", "relative_intensity": null, "raman_active": false, "kinetic_energy": "Tc 65%, O 35%"}, {"frequency_cm-1": 97, "symmetry": "B2", "relative_intensity": null, "raman_active": false, "kinetic_energy": "O 99%"}, {"frequency_cm-1": 111, "symmetry": "E2", "relative_intensity": null, "raman_active": true, "kinetic_energy": "O 64%, Tc 35%"}, {"frequency_cm-1": 130, "symmetry": "E1 (⊥ c)", "relative_intensity": 1, "raman_active": true, "kinetic_energy": "O 80%", "motion": "shifts H₂O groups"}, {"frequency_cm-1": 150, "symmetry": "E1 (⊥ c)", "relative_intensity": 1, "raman_active": true, "kinetic_energy": "O 73%", "motion": "shifts H₂O groups"}, {"frequency_cm-1": 169, "symmetry": "E1 (⊥ c)", "relative_intensity": 0, "raman_active": true, "kinetic_energy": "O 98%"}, {"frequency_cm-1": 170, "symmetry": "A2", "relative_intensity": null, "raman_active": false, "kinetic_energy": "O 88%", "motion": "shifts H₂O groups"}, {"frequency_cm-1": 184, "symmetry": "E2", "relative_intensity": null, "raman_active": true, "kinetic_energy": "O 87%", "motion": "shifts H₂O groups"}, {"frequency_cm-1": 204, "symmetry": "E2", "relative_intensity": null, "raman_active": true, "kinetic_energy": "O 85%", "motion": "shifts H₂O groups"}, {"frequency_cm-1": 205, "symmetry": "B2", "relative_intensity": null, "raman_active": false, "kinetic_energy": "O 82%, H 18%", "motion": "shifts H₂O groups"}, {"frequency_cm-1": 227, "symmetry": "B1", "relative_intensity": null, "raman_active": false, "kinetic_energy": "O 94%", "motion": "shifts H₂O groups"}, {"frequency_cm-1": 228, "symmetry": "E1 (⊥ c)", "relative_intensity": 3, "raman_active": true, "kinetic_energy": "O 82%, H 17%", "motion": "shifts H₂O groups"}, {"frequency_cm-1": 234, "symmetry": "E2", "relative_intensity": null, "raman_active": true, "kinetic_energy": "O 83%, H 16%", "motion": "shifts H₂O groups"}, {"frequency_cm-1": 274, "symmetry": "B1", "relative_intensity": null, "raman_active": false, "kinetic_energy": "O 89%", "motion": "shifts H₂O groups"}, {"frequency_cm-1": 276, "symmetry": "E2", "relative_intensity": null, "raman_active": true, "kinetic_energy": "Li 88%"}, {"frequency_cm-1": 296, "symmetry": "A1 (∥ c)", "relative_intensity": 1, "raman_active": true, "kinetic_energy": "O 47%, Li 47%"}, {"frequency_cm-1": 300, "symmetry": "A1 (∥ c)", "relative_intensity": 2, "raman_active": true, "kinetic_energy": "O 53%, Li 41%", "motion": "shifts H₂O groups"}, {"frequency_cm-1": 330, "symmetry": "A1 (∥ c)", "relative_intensity": 0, "raman_active": true, "kinetic_energy": "O 81%, Tc 18%"}, {"frequency_cm-1": 339, "symmetry": "E1 (⊥ c)", "relative_intensity": 0, "raman_active": true, "kinetic_energy": "O 86%"}, {"frequency_cm-1": 344, "symmetry": "E2", "relative_intensity": null, "raman_active": true, "kinetic_energy": "O 99%"}, {"frequency_cm-1": 347, "symmetry": "B1", "relative_intensity": null, "raman_active": false, "kinetic_energy": "O 83%, Tc 16%"}, {"frequency_cm-1": 350, "symmetry": "E2", "relative_intensity": null, "raman_active": true, "kinetic_energy": "O 82%, Tc 17%"}, {"frequency_cm-1": 351, "symmetry": "E1 (⊥ c)", "relative_intensity": 2, "raman_active": true, "kinetic_energy": "O 63%, Li 23%"}, {"frequency_cm-1": 380, "symmetry": "E1 (⊥ c)", "relative_intensity": 1, "raman_active": true, "kinetic_energy": "O 50%, Li 25%, H 20%"}, {"frequency_cm-1": 447, "symmetry": "B2", "relative_intensity": null, "raman_active": false, "kinetic_energy": "H 90%", "motion": "turns H₂O groups"}, {"frequency_cm-1": 464, "symmetry": "A2", "relative_intensity": null, "raman_active": false, "kinetic_energy": "H 93%", "motion": "turns H₂O groups"}, {"frequency_cm-1": 491, "symmetry": "B1", "relative_intensity": null, "raman_active": false, "kinetic_energy": "Li 98%"}, {"frequency_cm-1": 510, "symmetry": "E2", "relative_intensity": null, "raman_active": true, "kinetic_energy": "H 92%", "motion": "turns H₂O groups"}, {"frequency_cm-1": 518, "symmetry": "B2", "relative_intensity": null, "raman_active": false, "kinetic_energy": "H 98%", "motion": "turns H₂O groups"}, {"frequency_cm-1": 535, "symmetry": "E1 (⊥ c)", "relative_intensity": 0, "raman_active": true, "kinetic_energy": "H 94%", "motion": "turns H₂O groups"}, {"frequency_cm-1": 567, "symmetry": "A1 (∥ c)", "relative_intensity": 27, "raman_active": true, "kinetic_energy": "H 92%", "motion": "turns H₂O groups"}, {"frequency_cm-1": 571, "symmetry": "E2", "relative_intensity": null, "raman_active": true, "kinetic_energy": "H 91%", "motion": "turns H₂O groups"}, {"frequency_cm-1": 614, "symmetry": "E1 (⊥ c)", "relative_intensity": 23, "raman_active": true, "kinetic_energy": "H 70%, Li 16%", "motion": "turns H₂O groups"}, {"frequency_cm-1": 672, "symmetry": "A2", "relative_intensity": null, "raman_active": false, "kinetic_energy": "H 100%", "motion": "turns H₂O groups"}, {"frequency_cm-1": 709, "symmetry": "E1 (⊥ c)", "relative_intensity": 0, "raman_active": true, "kinetic_energy": "H 94%", "motion": "turns H₂O groups"}, {"frequency_cm-1": 728, "symmetry": "E2", "relative_intensity": null, "raman_active": true, "kinetic_energy": "H 92%", "motion": "turns H₂O groups"}, {"frequency_cm-1": 732, "symmetry": "B1", "relative_intensity": null, "raman_active": false, "kinetic_energy": "H 91%", "motion": "turns H₂O groups"}, {"frequency_cm-1": 901, "symmetry": "E1 (⊥ c)", "relative_intensity": 27, "raman_active": true, "kinetic_energy": "O 78%, Tc 20%", "motion": "stretches Tc–O"}, {"frequency_cm-1": 913, "symmetry": "A1 (∥ c)", "relative_intensity": 9, "raman_active": true, "kinetic_energy": "O 81%, Tc 19%", "motion": "stretches Tc–O"}, {"frequency_cm-1": 933, "symmetry": "E2", "relative_intensity": null, "raman_active": true, "kinetic_energy": "O 79%, Tc 20%", "motion": "stretches Tc–O"}, {"frequency_cm-1": 940, "symmetry": "B1", "relative_intensity": null, "raman_active": false, "kinetic_energy": "O 82%, Tc 16%", "motion": "stretches Tc–O"}, {"frequency_cm-1": 952, "symmetry": "B1", "relative_intensity": null, "raman_active": false, "kinetic_energy": "O 97%", "motion": "stretches Tc–O"}, {"frequency_cm-1": 955, "symmetry": "A1 (∥ c)", "relative_intensity": 0, "raman_active": true, "kinetic_energy": "O 99%", "motion": "stretches Tc–O"}, {"frequency_cm-1": 1634, "symmetry": "E1 (⊥ c)", "relative_intensity": 10, "raman_active": true, "kinetic_energy": "H 93%", "motion": "bends H₂O groups"}, {"frequency_cm-1": 1638, "symmetry": "E2", "relative_intensity": null, "raman_active": true, "kinetic_energy": "H 93%", "motion": "bends H₂O groups"}, {"frequency_cm-1": 1659, "symmetry": "A1 (∥ c)", "relative_intensity": 1, "raman_active": true, "kinetic_energy": "H 94%", "motion": "bends H₂O groups"}, {"frequency_cm-1": 1698, "symmetry": "B1", "relative_intensity": null, "raman_active": false, "kinetic_energy": "H 93%", "motion": "bends H₂O groups"}, {"frequency_cm-1": 3565, "symmetry": "E2", "relative_intensity": null, "raman_active": true, "kinetic_energy": "H 96%", "motion": "stretches O–H symmetrically"}, {"frequency_cm-1": 3577, "symmetry": "E1 (⊥ c)", "relative_intensity": 9, "raman_active": true, "kinetic_energy": "H 96%", "motion": "stretches O–H symmetrically"}, {"frequency_cm-1": 3586, "symmetry": "B1", "relative_intensity": null, "raman_active": false, "kinetic_energy": "H 96%", "motion": "stretches O–H symmetrically"}, {"frequency_cm-1": 3610, "symmetry": "A2", "relative_intensity": null, "raman_active": false, "kinetic_energy": "H 92%", "motion": "stretches O–H antisymmetrically"}, {"frequency_cm-1": 3611, "symmetry": "A1 (∥ c)", "relative_intensity": 0, "raman_active": true, "kinetic_energy": "H 96%", "motion": "stretches O–H symmetrically"}, {"frequency_cm-1": 3611, "symmetry": "B2", "relative_intensity": null, "raman_active": false, "kinetic_energy": "H 92%", "motion": "stretches O–H antisymmetrically"}, {"frequency_cm-1": 3614, "symmetry": "E1 (⊥ c)", "relative_intensity": 100, "raman_active": true, "kinetic_energy": "H 92%", "motion": "stretches O–H antisymmetrically"}, {"frequency_cm-1": 3617, "symmetry": "E2", "relative_intensity": null, "raman_active": true, "kinetic_energy": "H 92%", "motion": "stretches O–H antisymmetrically"}]}, "ground_state": {"method": "r²SCAN+rVV10", "program": "dft", "energy_above_hull_meV_per_atom": 0, "magnetic_order": "none"}, "notes_on_the_results": {"notes": ["The Born charges, as means over directions and each element's atoms, are 1.08 for Li, 3.44 for Tc, −1.14 for O and 0.58 for H. A line's dipole needn't follow from the mean Born charges, since their principal values run from −2.64 to −0.51 for O and from 0.32 to 0.97 for H."]}, "run_times": {"this_property": ["r²SCAN+rVV10 finite-difference Γ-point phonons with their ground state (30 atoms, 45 k-points): 86 s on 16 vCPUs (AMD EPYC).", "r²SCAN DFPT permittivity and Born charges with their ground state (30 atoms, 45 k-points, further k-points of its own for the field's response): 12 s on 16 vCPUs (AMD EPYC).", "Together these used 26 vCPU-minutes."]}}